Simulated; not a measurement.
{"material": "amorphous Hf₇₀Zr₁₉Nb₁₁ oxide", "nominal_atomic_percent": {"Hf": 22.91, "Nb": 3.6, "O": 67.27, "Zr": 6.22}, "how_its_cells_were_made": "The learned potential PET-MAD-S 1.6 cooled 6 melts of about 100 atoms (starting temperature 4100 to 4300 K) at 89 to 96 K/ps, with its pressure corrected to DFT's, to 45% of their starting temperature, and then to 300 K in a few ps. VASP, in r²SCAN+rVV10 without spin, then relaxed each glass's atoms and volume at 0 K. Springs kept the hot anions from pairing. So fast a quench leaves more disorder than a real glass has, and the composition may really crystallise or unmix.", "cell": "Number 5 of 6. One cell's values scatter about the glass's.", "atoms_in_the_cell": {"Hf": 23, "Nb": 4, "O": 68, "Zr": 6}, "structure": {"method": "A learned potential's quench, last relaxed in r²SCAN+rVV10 by our DFT code.", "cubic_cell_side_angstrom": 10.684, "positions_angstrom": {"Hf": [[8.39, 0.46, 10.23], [5.92, 8.56, 1.01], [1.49, 8.71, 3.2], [1.17, 0.73, 6.18], [3.78, 0.45, 0.48], [5.63, 3.53, 5.3], [4.25, 6.75, 3.93], [8.08, 6.47, 9.22], [0.74, 5.46, 0.65], [8.91, 0.01, 2.87], [0.02, 8.81, 8.67], [10.12, 9.15, 5.45], [4.32, 9.87, 5.63], [9.22, 7.75, 1.34], [6.17, 5.53, 1.31], [0.67, 0.25, 0.37], [3.75, 3.46, 1.95], [7.73, 0.66, 6.26], [6.85, 3.38, 8.51], [10.04, 6.24, 6.34], [7.43, 7.77, 4.08], [8.88, 3.62, 0.45], [2.82, 7.96, 0.44]], "Nb": [[3.61, 4.96, 9.68], [10.62, 3.58, 8.15], [5.92, 1.07, 2.82], [8.88, 4.37, 3.61]], "O": [[2.3, 3.93, 3.36], [1.14, 2.1, 7.67], [7.67, 8.97, 2.35], [9.91, 1.8, 0.43], [7.54, 0.86, 1.65], [5.6, 7.97, 5.15], [2.27, 1.07, 9.91], [8.19, 9.56, 4.89], [3.19, 0.58, 6.67], [10.51, 4.14, 1.94], [9.43, 5.44, 8.1], [9.45, 5.79, 0.3], [0.62, 7.33, 1.53], [1.14, 10.17, 4.57], [7.61, 0.25, 8.29], [0.67, 7.5, 5.21], [0.02, 3.96, 9.95], [1.14, 2.27, 4.87], [3.72, 3.22, 6.16], [4.71, 0.75, 9.21], [4.29, 9.22, 10.39], [0.74, 4.62, 6.76], [8.99, 2.85, 7.8], [6.04, 10.25, 6.57], [2.43, 3.84, 8.83], [3.09, 8.51, 4.69], [4.95, 1.89, 1.22], [9.34, 7.96, 9.86], [0.16, 0.55, 2.46], [9.78, 0.43, 6.15], [2.18, 6.37, 10.09], [4.9, 4.3, 0.32], [4.13, 8.54, 7.31], [1.42, 9.06, 10.06], [2.39, 1.77, 1.72], [4.79, 0.33, 4.17], [4.02, 6.05, 8.13], [7.53, 4.07, 4.76], [7.61, 2.33, 10.08], [6.57, 2.36, 6.67], [4.86, 3.38, 8.68], [10.05, 8.79, 3.32], [8.27, 6.7, 5.49], [5.17, 2.77, 3.53], [2.98, 7.4, 2.43], [5.35, 5.48, 5.34], [0.93, 7.02, 7.86], [5.89, 7.24, 2.71], [2.87, 6.02, 5.39], [6.88, 9.74, 10.36], [9.53, 9.85, 0.94], [9.46, 8.2, 7.1], [4.73, 6.88, 0.37], [4.69, 5.12, 2.73], [9.4, 2.52, 3.45], [8.5, 6.41, 2.85], [2.25, 9.78, 1.57], [2.46, 4.35, 0.7], [10.19, 0.0, 9.29], [6.66, 7.82, 8.39], [6.78, 5.25, 7.71], [10.32, 4.99, 4.62], [7.35, 4.75, 10.1], [7.31, 7.11, 0.47], [1.14, 9.47, 7.0], [5.12, 10.19, 1.91], [7.61, 4.1, 1.95], [7.33, 1.06, 4.18]], "Zr": [[3.33, 2.01, 8.25], [2.13, 4.09, 5.35], [5.58, 6.72, 7.02], [2.31, 7.58, 6.66], [0.75, 2.46, 2.86], [5.82, 9.78, 8.6]]}}, "density": {"method": "The volume that VASP's r²SCAN+rVV10 gave after the learned potential's quench.", "known_error": "It was 4% from the measured density (root mean square) in 45 oxide glasses and dense films.", "g_per_cm3": 8.32}, "thermal_conductivity": {"method": "Calculated by the harmonic theory of Allen and Feldman, in r²SCAN+rVV10 without spin, by our plane-wave PAW DFT code. That relaxed the cell's atoms again at its volume, to 0.003 eV/Å, and found its force constants by perturbation theory, at 500 eV and Γ. They were interpolated to 4×4×4 wavevectors, with the long-ranged forces of the Born charges. A mode's diffusivity sums its couplings to the others by the heat flux, and we gave that sum's delta function a Gaussian's standard deviation of 1.1 meV, which is four spacings of the lower half of the modes. The modes have Bose–Einstein statistics, and the structure is frozen at every temperature. Anharmonicity, the long free paths of sound waves, any electrons' heat and a film's interfaces are left out.", "known_error": "It usually reads low, and it failed its check on films. For about 55 bulk oxide glasses at room temperature, it gave a median 0.8 of the measured value, and 0.65 to 1.1 for eight in ten. About a quarter of those were measured as diffusivities, which we multiplied by our own heat capacities. For 19 oxide and nitride films the median was 0.8 too, but that range was 0.5 to 1.6, and it predicted the changes between one laboratory's films no better than assuming none. In–Zn and In–Ga–Zn oxides read 0.45 to 0.75, and no oxide of Hf or Zr could be checked. Other temperatures are nearly unchecked, and the cold values can be much lower still, as Si₃N₄'s was at 100 K.", "at_300_k_w_per_m_k": 0.937, "along_x_y_and_z_at_300_k_w_per_m_k": [0.962, 0.964, 0.887], "by_temperature_w_per_m_k": {"100 K": 0.449, "150 K": 0.628, "200 K": 0.766, "250 K": 0.866, "300 K": 0.937, "400 K": 1.03, "500 K": 1.08, "600 K": 1.11}}, "dielectric_response": {"method": "Perturbation theory in r²SCAN+rVV10 by our DFT code, on a shifted 2×2×2 mesh, with the ions' part from the harmonic modes at Γ. One soft mode can dominate that part in a cell.", "known_error": "These weren't themselves checked against measurements. In 356 oxide cells both constants were a median 2% above those of a method in VASP, whose static constant erred by about 25% against measured oxides. That one was 1.6 to 1.8 times too high for five of nine films with much La or Zr, and only 0.4 to 0.6 of the four highest measured constants, those of Nb₂O₅, SrTa₂O₆, LaLuO₃ and a bismuth borate.", "electronic_dielectric_constant": 4.67, "static_dielectric_constant": 21.7, "mean_born_charges_e": {"Hf": 5.14, "Nb": 5.96, "O": -2.55, "Zr": 5.24}}, "run_times": ["r²SCAN+rVV10 relaxation, perturbation theory with a field and Allen–Feldman sums in our DFT code (101 atoms): 894 s on 16 vCPUs (AMD EPYC)."]}